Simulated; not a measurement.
{"formula": "ZrRhZnIn", "space_group": "F-43m", "property": "band gap", "method": {"name": "HSE06, without phonons or spin–orbit coupling", "program": "dft", "known_error": "In our tests HSE06 closed several narrow gaps, of up to 0.3 eV, and an optical one of 0.75 eV. A zero can also be false where the real crystal has a lower symmetry."}, "values": {"band_gap_eV": 0.0, "band_gap_with_spin_orbit_eV": null}, "structure": {"cell": {"a": 6.508}, "sites": [["Zr", "4a", 0, 0, 0], ["Rh", "4c", 0.25, 0.25, 0.25], ["Zn", "4d", 0.75, 0.75, 0.75], ["In", "4b", 0.5, 0.5, 0.5]], "relaxed_in": "r²SCAN", "starting_structure": "a calculated one from the Alexandria database"}, "ground_state": {"method": "r²SCAN", "program": "dft", "energy_above_hull_meV_per_atom": 61, "band_gap_eV": 0.0, "magnetic_order": "none"}, "notes_on_the_results": {"notes": ["HSE06 with spin–orbit coupling wasn't run, since so plain a metal would have no gap with it either."]}, "run_times": {"this_property": ["HSE06 single point with band energies (4 atoms, 6×6×6 k-mesh, bands at 2 k-points): 14 s on 16 vCPUs (AMD EPYC)."]}}